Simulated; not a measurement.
{"formula": "Ba2CaIn3Sn4", "space_group": "P-4m2", "property": "relaxed structure and formation energy", "method": {"name": "r²SCAN", "program": "dft", "known_error": "On alloys and other crystals with few anions or none in our tests, it missed measured formation enthalpies by 0.05 eV per atom and volumes by 1.5% on average. Its competing phases and elements may have used any of our builds. Put on one zero, their energies agreed within 0.13 meV per atom in nine of ten, but about one magnetic run in fifty ended in another state."}, "notes": ["A learned potential took the relaxation's first steps, and DFT finished it. No distortion of lower symmetry was looked for, except any that an order of spins or orbitals brings, so the crystal may be unstable against one.", "The values with spin–orbit coupling rest on a further run, with no atom moved. All the others leave it out.", "The hull is built from a list of measured and predicted phases of these elements, in the same method. Most of those were relaxed by a learned potential and then loosely by DFT, which in a few left the potential's cell as it was.", "The states at the Fermi level are averaged over about 0.1 eV.", "A label such as In1 counts that element's sites, in the structure's order.", "The formation energy is relative to bcc Ba, fcc Ca, tetragonal In and grey Sn.", "Our list of phases has no other structure of this formula, so none was compared.", "r²SCAN puts grey tin, the reference for Sn, about 0.1 eV per atom too far below white tin, the metal (against the real difference in Mehl et al., arXiv:2010.07168). So a metal's formation energy can be about 0.1 eV too high for each Sn atom, as our fit to measured intermetallics also finds, with a wide scatter. That changes its energy above the hull only where elemental Sn is a competing phase."], "caution": "Some of these results are doubtful; see the notes after them.", "structure": {"cell": {"a": 5.019, "c": 12.924}, "sites": [["Ba", "2g", 0, 0.5, 0.2635], ["Ca", "1a", 0, 0, 0], ["In", "1b", 0.5, 0.5, 0], ["In", "2g", 0, 0.5, 0.6287], ["Sn", "1c", 0.5, 0.5, 0.5], ["Sn", "1d", 0, 0, 0.5], ["Sn", "2g", 0, 0.5, 0.8546]], "relaxed_in": "r²SCAN", "before_relaxation": {"source": "a calculated one from the Alexandria database", "space_group": "P-4m2", "cell": {"a": 5.075, "c": 12.881}, "sites": [["Ba", "2g", 0, 0.5, 0.2636], ["Ca", "1a", 0, 0, 0], ["In", "1b", 0.5, 0.5, 0], ["In", "2g", 0, 0.5, 0.6286], ["Sn", "1c", 0.5, 0.5, 0.5], ["Sn", "1d", 0, 0, 0.5], ["Sn", "2g", 0, 0.5, 0.8552]]}}, "values": {"formation_energy_eV_per_atom": -0.524, "energy_above_hull_meV_per_atom": 89, "cohesive_energy_eV_per_atom": 3.16, "band_gap_eV": 0.0, "states_at_fermi_level_per_eV_per_atom": 0.49, "unenhanced_sommerfeld_coefficient_mJ_per_K2_per_mol_of_atoms": 1.17, "density_g_per_cm3": 5.78, "volume_Å3_per_atom": 32.56, "magnetic_order": "none", "formation_energy_with_spin_orbit_eV_per_atom": -0.526, "band_gap_with_spin_orbit_eV": 0.0, "states_at_fermi_level_with_spin_orbit_per_eV_per_atom": 0.49, "dimensions_of_bonding": 3, "is_polar": false, "nearest_neighbours_Å": {"In–Sn": 2.92, "Ca–Sn": 3.14, "Ba–In": 3.81}, "neighbours": {"Ba": "6 In (4 at 3.81 and 2 at 4.23 Å), 8 Sn (4 at 3.86 and 4 at 3.95 Å) and 2 Ca at 4.23 Å", "Ca": "4 Sn at 3.14 Å, 4 In at 3.55 Å and 4 Ba at 4.23 Å", "In1": "4 Sn at 3.14 Å, 4 Ca at 3.55 Å and 4 Ba at 4.23 Å", "In2": "5 Sn (1 at 2.92 and 4 at 3.01 Å) and 4 Ba at 3.81 Å", "Sn1 and Sn2": "4 In at 3.01 Å, 4 Sn at 3.55 Å and 4 Ba at 3.95 Å [distorted cuboctahedron]", "Sn3": "3 In (1 at 2.92 and 2 at 3.14 Å), 2 Ca at 3.14 Å and 4 Ba at 3.86 Å"}, "lowest_mixture_of_other_formulas": [{"formula": "BaSn2", "space_group": "P-3m1", "share_of_atoms": 0.45, "formation_energy_eV_per_atom": -0.696, "structure_is_from": "the Materials Project"}, {"formula": "BaIn4", "space_group": "I4/mmm", "share_of_atoms": 0.25, "formation_energy_eV_per_atom": -0.513, "structure_is_from": "the Materials Project"}, {"formula": "CaIn2", "space_group": "P6_3/mmc", "share_of_atoms": 0.15, "formation_energy_eV_per_atom": -0.594, "structure_is_from": "the Materials Project"}, {"formula": "CaSn2", "space_group": "R-3m", "share_of_atoms": 0.15, "formation_energy_eV_per_atom": -0.548, "structure_is_by_analogy": true}], "energy_above_that_mixture_meV_per_atom": 89}, "notes_on_the_results": {"notes": ["In a separate calculation of its elastic constants at 0 K, a strain lowered the structure's energy, so it came out mechanically unstable. These values are for it undistorted.", "No lower state came from starting with parallel or opposed spins."]}, "run_times": {"relaxation_and_ground_state": ["The learned potential PET-MAD, first guess at the structure, which DFT may not use (10 atoms): 15 s on 4 vCPUs (AMD EPYC).", "r²SCAN single point, 8 runs (10 atoms): from 13 s (100 k-points, light settings) to 32 s (294 k-points) on 4 vCPUs, summing to 3.0 min.", "r²SCAN single point, 3 runs (20 atoms, spin-polarised, light settings): from 12 s (50 k-points) to 18 s (75 k-points) on 16 vCPUs (AMD EPYC), summing to 42 s.", "r²SCAN relaxation (10 atoms, 150 k-points, 7 steps): 17 s on 16 vCPUs (AMD EPYC).", "r²SCAN single point with band energies (10 atoms, 128 k-points, bands at 118 k-points): 19 s on 16 vCPUs (AMD EPYC).", "r²SCAN single point with density of states (10 atoms, 64 k-points, 512-point k-mesh for the density of states): 25 s on 4 vCPUs (Intel Xeon).", "r²SCAN+SOC single point with density of states (10 atoms, 64 k-points, 512-point k-mesh for the density of states): 31 s on 16 vCPUs (AMD EPYC).", "Together these used 44 vCPU-minutes."]}}